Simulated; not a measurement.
{"formula": "Ti4OS8Cl6", "space_group": "C2/c", "property": "spin–orbit splittings at the band edges", "method": {"name": "r²SCAN with spin–orbit coupling", "program": "dft", "known_error": "In our tests on 11 semiconductors with no atom heavier than tellurium, r²SCAN's split-off energies were typically 5% under the measured ones (in Carrier and Wei, arXiv:cond-mat/0403409), while its gaps are usually too narrow, and its spin splittings have had only one test against measurement (Sakano et al., arXiv:1205.3005)."}, "notes": ["The bands, and so the gap, were made self-consistent with spin–orbit coupling, with no atom moved.", "The crystal has an inversion, which with time reversal keeps every level twofold, so no band's spins are split.", "Coordinates of k are in the reciprocal axes of the conventional cell."], "caution": "The crystal's structure or ground state is in some doubt; see the notes after the results.", "structure": {"cell": {"a": 9.127, "b": 16.13, "c": 12.632, "beta": 107.56}, "sites": [["Ti", "8f", 0.0517, 0.189, 0.1432], ["Ti", "8f", 0.1802, 0.0324, 0.2881], ["O", "4e", 0, 0.1105, 0.25], ["S", "8f", 0.0122, 0.0678, 0.672], ["S", "8f", 0.1147, 0.2883, 0.2917], ["S", "8f", 0.1864, 0.3453, 0.7661], ["S", "8f", 0.2168, 0.0695, 0.1134], ["Cl", "8f", 0.0543, 0.263, 0.9949], ["Cl", "8f", 0.1066, 0.4624, 0.1319], ["Cl", "8f", 0.1868, 0.1092, 0.4646]], "relaxed_in": "r²SCAN+rVV10", "starting_structure": "a measured one from the Crystallography Open Database"}, "values": {"r²SCAN_gap_without_the_coupling_eV": 1.78, "r²SCAN_gap_with_the_coupling_eV": 1.78, "valence_top_at": "near k = (0.42, 0, 0.08)", "conduction_bottom_at": "near k = (0, 0.17, 0)", "valence_spin_splitting_meV": 0, "valence_spin_splitting_coefficient_α_eV_Å": 0, "conduction_spin_splitting_meV": 0, "conduction_spin_splitting_coefficient_α_eV_Å": 0}, "ground_state": {"method": "r²SCAN+rVV10", "program": "dft", "energy_above_hull_meV_per_atom": 0, "magnetic_order": "none"}, "notes_on_the_results": {"notes": ["Without the coupling, neither edge is a threefold level that lies clear of the other bands, so no split-off energy is given.", "The remaining notes are on the crystal's structure and ground state.", "In our tests on crystals of molecules, so narrow a gap in r²SCAN+rVV10 was typically 25 to 40% narrower than HSE06's."]}, "run_times": {"this_property": ["r²SCAN single point (38 atoms, 12 k-points): 30 s on 4 vCPUs (Intel Xeon).", "r²SCAN single point (38 atoms, 45 k-points): 11 s on 16 vCPUs (AMD EPYC).", "r²SCAN single point with band energies, 2 runs (38 atoms, 12 k-points): 23 s (bands at 19 k-points) and 34 s (bands at 45 k-points) on 16 vCPUs (Intel Xeon).", "r²SCAN+SOC single point with band energies (38 atoms, 12 k-points, with a search for the band edges over many further k-points): 73 s on 16 vCPUs (Intel Xeon).", "Together these used 40 vCPU-minutes."]}}